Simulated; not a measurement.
{"formula": "ZnTe", "space_group": "F-43m", "property": "a dopant's or impurity's charge states, levels and formation energy", "of": {"defect": "interstitial Pd"}, "series": ["Guests between the atoms in ZnTe (F-43m)", "Pd between the atoms in different crystals"], "results": {"r²SCAN+rVV10": {"method": {"name": "r²SCAN+rVV10 supercell at one k-point, searched from several starting structures in PBEsol, corrected for its size, and set against HSE06's band edges, with the energies of the states that are stable or nearly so from a larger supercell of 128 atoms", "program": "VASP 6.6.1 for the supercells and the alignment of the band edges, and our DFT code for the host's permittivities, gap in HSE06 and competing phases, with our own scripts for the search, the relaxations and the size correction", "known_error": "As it's run here, against 10 measured levels of interstitials (all in Si or Ge), this method was 0.08 eV off on average, or 7% of the gap (18% at worst), where guessing mid-gap is 27% off. Any that it didn't find in the gap (2) count as at its edge. That passed our mark. As it's run here, against 33 measured levels of 4d and 5d metals on a site (21 in Si or Ge), this method was 0.18 eV off on average, or 14% of the gap (35% at worst), and mostly too high, where guessing mid-gap is 26% off. Any that it didn't find in the gap (5) count as at its edge. That passed our mark. The tests of the method as it's run here weren't blind: the calculation, and our rules for which values count, were refined after results on those cases had been seen, though nothing was fitted to them. Formation energies were checked only for 8 interstitial 3d metals in Si, and were 0.43 eV (16%) from measured ones on average, and mostly too low.", "formation_energies": "They are VASP's, all lowered by 0.06 eV, which is our DFT code's difference from it on single points at a charge of 0, each with its own elements. That is because VASP's PAW files here are lighter."}, "values": {"host_band_gap_in_HSE06_eV": 2.32, "stable_charges": [1, 0], "further_charges_may_be_stable": true, "transition_levels": [{"charges": "+1/0", "above_valence_band_eV": 0.19, "below_conduction_band_eV": 2.13}], "formation_energy_with_fermi_level_at_valence_band_top_eV": {"+2": 1.55, "+1": 1.09, "0": 1.28}, "formation_energy_with_fermi_level_in_mid_gap_eV": 1.28, "growth_for_these_energies": {"favours_the_defect": "most", "chemical_potentials_from_elements_at_0_K_eV": {"Pd": -0.44}, "in_equilibrium_with": ["solid Pd₃Te₂ from OQMD", "solid PdZn from the Materials Project"]}, "unpaired_electrons": {"+1": 1, "0": 0}, "capture_of_a_carrier": {"charge_before": 1, "captures": "electron", "zero_phonon_line_eV": 2.13, "relaxation_energy_eV": 0.18, "mean_phonon_energy_meV": 14, "huang_rhys_factor": null, "classical_barrier_to_nonradiative_capture_eV": 5.23, "emission_peak_if_radiative_eV": 1.95, "emission_width_at_300_K_eV": 0.23}}, "bader_charges": {"method": "Bader's partition of r²SCAN+rVV10's density in our DFT code, on VASP's structures and spins, in units of e. They are usually much smaller than formal charges.", "by_the_cell's_charge": {"+1": {"guest": -0.11, "nearest_neighbours": [{"element": "Zn", "count": 4, "mean_charge": 0.6, "in_the_perfect_crystal": 0.6}, {"element": "Te", "count": 3, "mean_charge": -0.51, "in_the_perfect_crystal": -0.6}]}, "0": {"guest": -0.31, "nearest_neighbours": [{"element": "Zn", "count": 3, "mean_charge": 0.6, "in_the_perfect_crystal": 0.6}, {"element": "Te", "count": 3, "mean_charge": -0.53, "in_the_perfect_crystal": -0.6}]}}}, "second_code": {"method": "Our DFT code repeated the stable states in r²SCAN+rVV10 as single points on VASP's structures and spins, with its own PAW files and its own energies of the elements. It then searched each for a lower electronic state, with the spin free and the atoms held. The structures, the band edges, any change in a larger supercell and any hydrogen-like estimate are taken from the first calculation, so those aren't checked.", "levels_above_valence_band": {"(+1/0)": {"VASP_eV": 0.19, "dft_eV": 0.19, "difference_as_percent_of_the_gap": 0.0}}, "formation_energy_from_the_elements_in_mid_gap": {"VASP_eV": 0.89, "dft_eV": 0.84, "difference_as_percent": -6.2}, "search_by_charge": {"+1": "It found no state more than 0.05 eV lower.", "0": "It found no state more than 0.05 eV lower."}}, "g0w0": {"method": "Our DFT code ran G₀W₀ from r²SCAN, without spin–orbit coupling, on the host's own cell, with a k-mesh of 4×4×4, and on the defect's closed shells, with the supercell's 54 sites and one k-point. A closed shell's quasiparticle gives the level with the atoms held, and our own code corrects that for the cell's size, taking its charge as a point. VASP's energy of the relaxation that follows is added where an electron leaves, and subtracted where one arrives. A level that takes several electrons at once is the mean of its steps. These levels weren't converged in the cell's size or checked against measurements, and a d or f level can depend strongly on the functional from which G₀W₀ starts.", "host's_gap_eV": 2.53, "levels": {"(+1/0)": {"r²SCAN+rVV10's_level_as_percent_of_HSE06's_gap": 8, "G₀W₀'s_level_above_its_valence_band_eV": 0.12, "as_percent_of_its_gap": 5, "steps": [{"from_charge": 0, "to_charge": 1, "G₀W₀'s_level_with_the_atoms_held_eV": 0.11, "r²SCAN+rVV10's_relaxation_energy_eV": 0.02, "doubt": "Relaxed from its copy nearest the initial structure, the final state lies 0.05 eV higher in this supercell, so the relaxation energy is unsure by at least that difference.", "change_in_a_larger_supercell_eV": -0.01}]}}}}, "HSE06": {"method": {"name": "HSE06 supercell at one k-point, with the atoms relaxed from where r²SCAN+rVV10 left them after a search in PBEsol, and also from where the other hybrid did, and corrected for its size, with r²SCAN+rVV10's changes of energy in a larger supercell of 128 atoms", "program": "Our DFT code, after the semilocal runs in VASP 6.6.1, with our own scripts for the search, the relaxations and the size correction", "known_error": "As it's run here, against 9 measured levels of interstitials (all in Si or Ge), this method was 0.13 eV off on average, or 12% of the gap (28% at worst), where guessing mid-gap is 26% off. Any that it didn't find in the gap (2) count as at its edge. That missed our pass mark, since it lacked over a fifth of the levels. It gave no value for 1 more. As it's run here, against 33 measured levels of 4d and 5d metals on a site (21 in Si or Ge), this method was 0.12 eV off on average, or 10% of the gap (32% at worst), and mostly too high, where guessing mid-gap is 26% off. Any that it didn't find in the gap (6) count as at its edge. That passed our mark. The tests of the method as it's run here weren't blind: the calculation, and our rules for which values count, were refined after results on those cases had been seen, though nothing was fitted to them."}, "values": {"host_band_gap_eV": 2.32, "stable_charges": [1, 0], "further_charges_may_be_stable": true, "transition_levels": [{"charges": "+1/0", "above_valence_band_eV": 0.14, "below_conduction_band_eV": 2.19}]}, "second_code": {"method": "For a random sample, VASP repeated this study in HSE06 with its own PAW files, from the same structures of r²SCAN's, which it relaxed. It shares the host's gap, the step from the supercell's k-point to the valence-band top, the permittivity and r²SCAN's changes in a larger supercell. It tried only the spins that r²SCAN had, and made no search for a lower state.", "levels_above_valence_band": {"(+1/0)": {"dft_eV": 0.14, "VASP_eV": 0.13, "difference_as_percent_of_the_gap": -0.5}}, "formation_energy_from_the_elements_in_mid_gap": {"dft_eV": 0.5, "VASP_eV": 0.51, "difference_as_percent": 0.8}}}, "DD-RSH-CAM": {"method": {"name": "DD-RSH-CAM supercell at one k-point, with the atoms relaxed from where r²SCAN+rVV10 left them after a search in PBEsol, and also from where the other hybrid did, and corrected for its size, with r²SCAN+rVV10's changes of energy in a larger supercell of 128 atoms", "program": "Our DFT code, after the semilocal runs in VASP 6.6.1, with our own scripts for the search, the relaxations and the size correction", "known_error": "As it's run here, against 9 measured levels of interstitials (all in Si or Ge), this method was 0.23 eV off on average, or 20% of the gap (54% at worst), and mostly too high, where guessing mid-gap is 26% off. Any that it didn't find in the gap (2) count as at its edge. That missed our pass mark, since it lacked over a fifth of the levels. It gave no value for 1 more. As it's run here, against 31 measured levels of 4d and 5d metals on a site (21 in Si or Ge), this method was 0.17 eV off on average, or 13% of the gap (32% at worst), and mostly too high, where guessing mid-gap is 25% off. Any that it didn't find in the gap (6) count as at its edge. That passed our mark. It gave no value for 2 more. The tests of the method as it's run here weren't blind: the calculation, and our rules for which values count, were refined after results on those cases had been seen, though nothing was fitted to them."}, "values": {"host_band_gap_eV": 2.81, "stable_charges": [1, 0], "further_charges_may_be_stable": true, "transition_levels": [{"charges": "+1/0", "above_valence_band_eV": 0.44, "below_conduction_band_eV": 2.37}], "capture_of_a_carrier": {"charge_before": 1, "captures": "electron", "zero_phonon_line_eV": 2.37, "relaxation_energy_eV": 0.38, "mean_phonon_energy_meV": null, "huang_rhys_factor": null, "classical_barrier_to_nonradiative_capture_eV": null, "emission_peak_if_radiative_eV": 1.99, "emission_width_at_300_K_eV": null}}, "second_code": {"method": "For a random sample, VASP repeated this study in DD-RSH-CAM with its own PAW files, from the same structures of r²SCAN's, which it relaxed. It shares the host's gap, the step from the supercell's k-point to the valence-band top, the permittivity and r²SCAN's changes in a larger supercell. It tried only the spins that r²SCAN had, and made no search for a lower state."}}}, "formation_energy_from_the_elements_in_mid_gap": {"about": "The guest comes from its element at 0 K, and any atom that it replaces returns to its own, so no compound limits their chemical potentials. The Fermi level is in the middle of HSE06's gap, and each method has its own lowest charge there. The elements have r²SCAN's structures and magnetic orders in each method, but for weak moments and moves worth under 0.05 eV, and any change that r²SCAN found in a larger supercell is added in each. Unless it's noted otherwise, the r²SCAN and rev-vdW-DF2 values are VASP's, shifted by our DFT code's difference from it on single points in r²SCAN. The HSE06 value comes from the same code and supercells as its levels, with no dispersion forces. The rev-vdW-DF2 value comes from single points in VASP on r²SCAN's structures and spins, at each charge within 0.5 eV of the lowest in r²SCAN. HSE06's and rev-vdW-DF2's formation energies haven't been checked against measurements. HSE06's value rests on elemental Pd, and a hybrid is poorly suited to a metal with partly filled d bands.", "r²SCAN+rVV10": {"program": "VASP, shifted towards our DFT code", "charge": 0, "energy_eV": 0.84}, "HSE06": {"program": "our DFT code", "charge": 0, "energy_eV": 0.5, "by_charge_with_fermi_level_at_valence_band_top_eV": {"+1": 0.36, "0": 0.5}}, "rev-vdW-DF2": {"program": "VASP, shifted towards our DFT code", "charge": 0, "energy_eV": 0.89}, "agreement": {"on_the_sign": "they agree", "spread_eV": 0.39, "spread_as_percent_of_the_mean_size": 52}}, "explaining_quantities": {"about": "These are for the first supercell, and the charges that came out stable, except those whose energy is only an estimate. Each functional relaxes from the last one's structure, and stops once it's predicted to gain under 8 meV more (16 in r²SCAN, after its first step), so distances may be a few hundredths of an Å off its own minimum, or still the last one's. One k-point can split bonds that should be equal, by as much as 6% for a soft centre in a narrow gap, and so a splitting of that size doesn't show a real distortion. A guest's move off its site may be false too. Orbitals are Kohn–Sham ones at the supercell's one k-point, which misses the band edges, and count from that functional's own valence-band top with no correction for the cell's charge, so they aren't transition levels. The nearest atoms needn't all be bonded.", "host_band_edges_on_r²SCAN+rVV10's_structure_with_the_mean_potentials_aligned": {"r²SCAN+rVV10": {"valence_band_top_eV": 0.0, "conduction_band_bottom_eV": 1.84}, "HSE06": {"valence_band_top_eV": -0.28, "conduction_band_bottom_eV": 2.05}}, "host_static_permittivity_in_r²SCAN_principal_values": [10.3, 10.3, 10.3], "r²SCAN+rVV10": {"moments_and_shares": "within VASP's atomic spheres", "by_charge": {"+1": {"nearest_atoms_Å": {"Zn": [2.61, 2.63, 2.65, 2.99], "Te": [2.8, 2.83, 2.94]}, "largest_move_of_a_host_atom_Å": 0.15, "the_cell's_moment_μB": 1, "moment_on_the_guest_μB": 0.3, "highest_filled_orbital": {"eV": -0.02, "percent_on_the_guest": 12}, "lowest_empty_orbital": {"eV": 0.21, "percent_on_the_guest": 38}}, "0": {"no_atom_moved_in_this_functional": true, "nearest_atoms_Å": {"Zn": [2.54, 2.56, 2.56], "Te": [2.67, 2.67, 2.68]}, "largest_move_of_a_host_atom_Å": 0.15, "the_cell's_moment_μB": 0, "highest_filled_orbital": {"eV": 0.11, "percent_on_the_guest": 24}, "lowest_empty_orbital": {"eV": 2.57, "percent_on_the_guest": 7}}}}, "HSE06": {"moments_and_shares": "Hirshfeld's and Voronoi's, in our DFT code", "by_charge": {"+1": {"nearest_atoms_Å": {"Zn": [2.72, 2.73, 2.74, 2.75], "Te": [2.93, 2.93, 2.96, 2.98, 3.22, 3.26]}, "largest_move_of_a_host_atom_Å": 0.2, "the_cell's_moment_μB": 1, "moment_on_the_guest_μB": 0.47, "highest_filled_orbital": {"eV": -0.12, "percent_on_the_guest": 4}, "lowest_empty_orbital": {"eV": 0.81, "percent_on_the_guest": 43}}, "0": {"no_atom_moved_in_this_functional": true, "nearest_atoms_Å": {"Zn": [2.54, 2.56, 2.56], "Te": [2.67, 2.67, 2.68]}, "largest_move_of_a_host_atom_Å": 0.15, "the_cell's_moment_μB": 0, "highest_filled_orbital": {"eV": 0.06, "percent_on_the_guest": 13}, "lowest_empty_orbital": {"eV": 3.12, "percent_on_the_guest": 7}}}}, "DD-RSH-CAM": {"moments_and_shares": "Hirshfeld's and Voronoi's, in our DFT code", "by_charge": {"+1": {"nearest_atoms_Å": {"Zn": [2.74, 2.74, 2.76, 2.77], "Te": [2.92, 2.93, 2.95, 2.98, 3.22, 3.26]}, "largest_move_of_a_host_atom_Å": 0.21, "the_cell's_moment_μB": 1, "moment_on_the_guest_μB": 0.58, "highest_filled_orbital": {"eV": -0.14, "percent_on_the_guest": 2}, "lowest_empty_orbital": {"eV": 1.48, "percent_on_the_guest": 50}}, "0": {"nearest_atoms_Å": {"Zn": [2.55, 2.57, 2.57], "Te": [2.68, 2.68, 2.68]}, "largest_move_of_a_host_atom_Å": 0.15, "the_cell's_moment_μB": 0, "highest_filled_orbital": {"eV": 0.04, "percent_on_the_guest": 11}, "lowest_empty_orbital": {"eV": 3.47, "percent_on_the_guest": 8}}}}}, "structure": {"host": {"relaxed_in": "r²SCAN+rVV10", "relaxed_by": "our DFT code", "cell": {"a": 6.081}, "sites": [["Zn", "4a", 0, 0, 0], ["Te", "4c", 0.25, 0.25, 0.25]], "starting_structure": "a measured one from the Crystallography Open Database"}, "defect_in_r²SCAN+rVV10": {"supercell_vectors_Å": [[9.122, 0.0, -9.122], [0.0, 9.122, -9.122], [9.122, 9.122, 0.0]], "the_16_nearest_atoms_from_the_guest_by_charge_Å": {"+1": [["Zn", -1.25, 1.91, -1.26], ["Zn", 1.83, -1.38, -1.31], ["Zn", -1.28, -1.36, 1.88], ["Te", -2.78, 0.22, 0.29], ["Te", 0.26, 0.22, -2.81], ["Te", 0.26, -2.91, 0.27], ["Zn", 1.69, 1.75, 1.73], ["Te", 3.26, 0.22, 0.25], ["Te", 0.24, 0.23, 3.34], ["Te", 0.25, 3.4, 0.28], ["Zn", -4.29, -1.27, -1.28], ["Zn", -1.31, -1.28, -4.3], ["Zn", -1.29, -4.36, -1.27], ["Te", -2.79, -2.82, -2.77], ["Zn", 1.81, 1.81, -4.3], ["Zn", -4.29, 1.82, 1.83]], "0": [["Zn", -0.82, -2.25, 0.83], ["Zn", 2.27, 0.85, 0.82], ["Zn", -0.82, 0.85, -2.28], ["Te", 0.76, -0.72, 2.46], ["Te", -2.46, -0.73, -0.77], ["Te", 0.74, 2.46, -0.75], ["Zn", 2.21, -2.2, -2.21], ["Te", 0.71, -3.75, -0.71], ["Te", 3.76, -0.69, -0.71], ["Te", 0.71, -0.7, -3.77], ["Te", -2.29, 2.29, 2.28], ["Zn", -3.87, 0.82, 0.8], ["Zn", -0.8, 0.82, 3.88], ["Zn", -0.81, 3.9, 0.8], ["Te", -2.34, -3.75, 2.33], ["Te", 3.76, 2.35, 2.33]]}}}, "notes": {"on all the methods": ["Charges from +4 to 0 were calculated, in a supercell of 54 atoms whose images lie 12.9 Å apart. There, at one mean-value k-point, away from Γ, VASP relaxed 110 defect structures with PBEsol, and then, with r²SCAN+rVV10, the best at each charge that the defect held. A relaxation stops, often at its first step in the second functional, once it is predicted to gain under 4 meV more in the first or 8 meV in the second (16 after its first step), and that gain is counted. One that runs out of steps may have up to 50 meV left. The size correction (after Kumagai and Oba) uses a static permittivity of 10.3. Of the structures in PBEsol, 76 began from random places, at charges of +3, +2, +1 and 0, and six of these came to no usable end. An earlier best structure at each such charge was also relaxed further in PBEsol, towards a tolerance of 0.2 meV. Where PBEsol left other forms near the best there, the lowest few were relaxed in r²SCAN+rVV10 too. Last, two in PBEsol began from the best structure of a nearby charge. That stage, with its finds carried to nearby charges, lowered the first supercell's own state by 0.10 eV at +2 and 0.22 eV at +1. Since the first supercell's size can decide between close structures, two more of them, at a charge of 0, were relaxed in r²SCAN+rVV10 in a larger one too. No clearly lower state came of that.", "Only its likeliest places and some random ones were calculated, so a lower one may have been missed.", "A guest that takes a host atom's site, and leaves that atom between the others, can count as this defect too, but the search often misses such forms. The values aren't compared with those of the two as separate defects, which may cost less.", "Only the nearest neighbours are listed, so longer bonds may be left out.", "Every value leaves out spin–orbit coupling, which in r²SCAN+rVV10 narrows the host's gap by 0.27 eV (15%).", "The host was relaxed with its symmetry kept. On a coarser k-mesh that both codes took, VASP's gap with the supercell's PAW files differs from our DFT code's in HSE06 by −0.140 eV (−6.0%), and in DD-RSH-CAM by −0.109 eV (−3.9%). The conduction-band bottom is set by our DFT code's gap, so depths below it from VASP's cells would change by as much against VASP's own.", "DD-RSH-CAM's share of exact exchange comes from the electronic permittivity in r²SCAN, and wasn't made self-consistent. Fitted to the screening in the random-phase approximation on r²SCAN's bands, its inverse range is 1.19 Å⁻¹.", "The search can still miss a lower structure. In 91 settled defects of a random sample, twelve further random starting structures at each charge that they held lowered the least energy at some Fermi level by over 0.1 eV in 11, in r²SCAN's first supercell. The median of those falls was 0.4 eV (17% of the gap), and the largest 1.9 eV. Counting unstable charges too, 27 of 424 states fell by over 0.1 eV. This record's search had one more round than was tested there, and how often that still misses a structure wasn't measured.", "At a charge of +2 and +1, the search's last stage replaced its earlier state, for a gain of under 0.5 eV. That earlier state could still be the lower in a larger supercell or a hybrid.", "To scale any error here, 0.1 eV is 4.3% of this crystal's gap in HSE06. The tests and other runs of ours that the methods' notes cite mostly used earlier builds of the programs."], "on r²SCAN+rVV10": ["Aligned by the mean electrostatic potential, HSE06's valence-band top lies 0.28 eV below r²SCAN+rVV10's, and its conduction-band bottom 0.21 eV above r²SCAN+rVV10's, whose gap is 1.84 eV with the supercell's settings. Unless it is said below, a deep level stays put while those edges move, so its depth changes by that edge's shift.", "With r²SCAN+rVV10, VASP also relaxed the states that are stable or nearly so in a larger supercell, of 128 atoms whose images lie 17.2 Å apart, and corrected them likewise. That changed their energies by +0.04 eV at +1 and +0.03 eV at 0. The results include those changes, while the structures and the relaxation that follows a capture are the first cell's. Any other charge takes the change of the nearest one that was repeated. Counting from the valence-band top, the first cell alone gave (+1/0) at 0.20 eV.", "At a charge of +1, with one unpaired electron and 38% of the atoms' spin on one Pd, it has 4 Zn at 2.61 to 2.99 Å and 3 Te at 2.80 to 2.94 Å. At a charge of 0, it has 3 Zn at 2.54 to 2.56 Å and 3 Te at 2.67 Å.", "From its element at 0 K, whatever else that would form, it costs 0.44 eV less.", "At a charge of +1 the defect can capture an electron from the conduction-band bottom, which frees 2.13 eV. The atoms then move, by 8.7 amu^½ Å in mass-weighted distance, and give 0.18 eV to phonons, so the emission peaks at 1.95 eV. Of that relaxation, 0.05 eV is the correction for the cell's size, mostly for the ions' polarisation beyond it. The motion and its forces are only those within the cell. By the forces that set off that motion, the phonons' mean energy is 14 meV. That makes the band 0.12 eV wide at half its height in the cold, and 0.23 eV at 300 K. The two states' parabolas cross 5.2 eV up, which is the classical barrier to capture without light. Any error in HSE06's gap passes into these energies. The two charges' structures weren't found in matching places and orientations, and copies that are alike in the crystal can differ in energy in this supercell at its one k-point. So the final state was relaxed again from its copy nearest the initial structure, and ended 0.11 eV higher. The forces lead towards that copy, so the relaxation and distance above are to it. Stiff modes rule the phonons' mean energy, and far softer ones the atoms' motion, so that Huang–Rhys factor can't be trusted. This isn't the light of a transition within Pd's own d or f shells, which wasn't calculated. In our tests of an earlier version of this method in GaN, emission peaks were 0.15 to 0.9 eV too low, or 4 to 26% of its gap.", "Where Pd has a partly filled d or f shell, its levels are less sure, since r²SCAN misplaces such a shell. No run was made at a negative charge, since the search stops where PBEsol shows no level of the defect's own for more electrons, so such a state isn't ruled out.", "With the Fermi level at the valence-band top, the formation energy is 3.43 eV at a charge of +4. By these runs that charge is never stable, and in a larger cell the defect may not keep it.", "At a charge of +3 and +2, where it isn't stable, the last carriers may be the band's own, which only so small a cell holds near the defect. The level (+1/0) lies inside r²SCAN's own valence band, and would leave the gap if it moved with that edge to HSE06's.", "The chemical potentials rest on energies at 0 K in r²SCAN+rVV10, by our DFT code, of the elements, the host and any competing phases, each relaxed within its symmetry and searched for lower magnetic states in small cells. Those phases were picked from lists of known and predicted crystals by earlier calculations and learned potentials' estimates, so one may have been missed. Unmeasured cells that seem to be only the host with a little of the guest weren't counted."], "on HSE06": ["Our DFT code then relaxed the perfect cell and seven of the defect's structures in HSE06, on the same lattice but without dispersion forces. The perfect cell's atoms hardly moved. The valence-band top is the perfect cell's highest level, moved by HSE06's step from its k-point to the true top, and the gap of 2.3 eV is HSE06's by our DFT code.", "At each structure's end our DFT code searched for a lower electronic state, with the net spin free. The atoms were held in that search, so it can miss a state that is lower only once they have moved. For the states that count it found none more than 0.03 eV lower.", "At a charge of +1 the defect was also relaxed from the structure and spin that it has in DD-RSH-CAM, which gave the state that counts, whose gain on relaxing is from there.", "With r²SCAN+rVV10, VASP also relaxed the states that are stable or nearly so in a larger supercell, of 128 atoms whose images lie 17.2 Å apart, and corrected them likewise. That changed their energies by +0.04 eV at +1 and +0.03 eV at 0. HSE06 wasn't run in that cell, and its energies at those charges are given the same changes. Any other charge takes the change of the nearest one that was repeated.", "As the Fermi level rises through the gap, the defect's charge goes from +1 to 0. (+1/0) lies 0.14 eV above the valence-band top and 2.19 eV below the conduction-band bottom. No negative state was found to be stable in the gap.", "Counting from the valence-band top, the study from r²SCAN+rVV10's energies, in the same gap, has (+1/0) at 0.19 eV.", "At a charge of +1, with one unpaired electron and 46% of the atoms' spin on one Pd, it has 4 Zn at 2.72 to 2.75 Å and 6 Te at 2.93 to 3.26 Å. At a charge of 0, it has 3 Zn at 2.54 to 2.56 Å and 3 Te at 2.67 Å.", "The defect's own relaxation in HSE06 gained 0.02 eV at +4, 0.02 eV at +3, 0.02 eV at +2, 0.01 eV at +1 and 0.00 eV at 0.", "Where Pd has a partly filled d or f shell, its levels are less sure, since its starting structures and spins come from semilocal functionals, and a hybrid too can misplace such a shell. No run was made at a negative charge, since the search stops where PBEsol shows no level of the defect's own for more electrons, so such a state isn't ruled out."], "on DD-RSH-CAM": ["Our DFT code then relaxed the perfect cell and seven of the defect's structures in DD-RSH-CAM, on the same lattice but without dispersion forces. The perfect cell's atoms hardly moved. The valence-band top is the perfect cell's highest level, moved by DD-RSH-CAM's step from its k-point to the true top, and the gap of 2.8 eV is DD-RSH-CAM's by our DFT code. DD-RSH-CAM's share of exact exchange falls from 100% at short range to 13% at long range, which is the inverse of the crystal's electronic permittivity, and is half way between at 0.4 Å.", "At each structure's end our DFT code searched for a lower electronic state, with the net spin free. The atoms were held in that search, so it can miss a state that is lower only once they have moved. For the states that count it found none more than 0.03 eV lower.", "At a charge of +1 the defect was also relaxed from the structure and spin that it has in HSE06, which gave no clearly lower state that it holds tightly.", "With r²SCAN+rVV10, VASP also relaxed the states that are stable or nearly so in a larger supercell, of 128 atoms whose images lie 17.2 Å apart, and corrected them likewise. That changed their energies by +0.04 eV at +1 and +0.03 eV at 0. DD-RSH-CAM wasn't run in that cell, and its energies at those charges are given the same changes. Any other charge takes the change of the nearest one that was repeated.", "As the Fermi level rises through the gap, the defect's charge goes from +1 to 0. (+1/0) lies 0.44 eV above the valence-band top and 2.37 eV below the conduction-band bottom. No negative state was found to be stable in the gap.", "Counting from the valence-band top, the study from r²SCAN+rVV10's energies, in HSE06's gap of 2.3 eV, has (+1/0) at 0.19 eV. That puts (+1/0) 2.13 eV below HSE06's conduction-band bottom.", "At a charge of +1, with one unpaired electron and 57% of the atoms' spin on one Pd, it has 4 Zn at 2.74 to 2.77 Å and 6 Te at 2.92 to 3.26 Å. At a charge of 0, it has 3 Zn at 2.55 to 2.57 Å and 3 Te at 2.68 Å.", "The defect's own relaxation in DD-RSH-CAM gained 0.03 eV at +4, 0.02 eV at +3, 0.02 eV at +2, 0.18 eV at +1 and 0.01 eV at 0.", "At a charge of +1 the defect can capture an electron from the conduction-band bottom, which frees 2.37 eV. The atoms then move, by 14.3 amu^½ Å in mass-weighted distance, and give 0.38 eV to phonons, so the emission peaks at 1.99 eV. Of that relaxation, 0.06 eV is the correction for the cell's size, mostly for the ions' polarisation beyond it. The motion and its forces are only those within the cell. Any error in DD-RSH-CAM's gap passes into these energies. So this capture's relaxation probably includes a step from one well to another, which one pair of parabolas doesn't describe, and no phonon energy, Huang–Rhys factor, barrier or width is given. This isn't the light of a transition within Pd's own d or f shells, which wasn't calculated. This hybrid's light, as it's calculated here, wasn't checked against measurement.", "Where Pd has a partly filled d or f shell, its levels are less sure, since its starting structures and spins come from semilocal functionals, and a hybrid too can misplace such a shell. No run was made at a negative charge, since the search stops where PBEsol shows no level of the defect's own for more electrons, so such a state isn't ruled out."]}, "run_times": ["HSE06 single point, with a search for lower states, in our DFT code (54 atoms): 549 s on 8 vCPUs (Intel Xeon).", "HSE06 relaxation, with a search for lower states, in our DFT code, 8 runs (54 to 55 atoms): 258 to 1,109 s each on 8 vCPUs (AMD EPYC, Intel Xeon).", "HSE06 band edges of the host in our DFT code (2 atoms): 20 s on 16 vCPUs (AMD EPYC).", "DD-RSH-CAM single point, with a search for lower states, in our DFT code, 2 runs (54 to 55 atoms): 189 to 678 s each on 8 vCPUs (AMD EPYC, Intel Xeon).", "DD-RSH-CAM relaxation, with a search for lower states, in our DFT code, 9 runs (54 to 55 atoms): 323 to 4,384 s each on 8 vCPUs (AMD EPYC, Intel Xeon).", "DD-RSH-CAM band edges of the host in our DFT code (2 atoms): 23 s on 16 vCPUs (AMD EPYC).", "HSE06 single point of a reference in our DFT code (1 atoms): 12 s on 8 vCPUs (AMD EPYC).", "r²SCAN+rVV10 single point, with a search for lower states, in our DFT code, 3 runs (54 to 55 atoms): 44 to 159 s each on 8 vCPUs (AMD EPYC, Intel Xeon).", "r²SCAN+rVV10 single point of a reference in our DFT code (1 atoms): 4 s on 8 vCPUs (Intel Xeon).", "G₀W₀ of the host in our DFT code (2 atoms): 16 s on 16 vCPUs (Intel Xeon).", "G₀W₀ of a doped supercell in our DFT code (55 atoms): 195 s on 16 vCPUs (Intel Xeon)."]}